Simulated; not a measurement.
{"formula": "MnAl", "space_group": "P4/mmm", "property": "magnetic moments under pressure", "method": {"name": "r²SCAN, from cells of slightly less and more volume with the shape and atoms relaxed, at 0 K", "program": "dft", "known_error": "In our tests of r²SCAN on three strongly magnetic metals, the net moment's fall with pressure was within 12% of the measured one in two of them, but three times too small in YFe₂, and in 29 crystals whose d ln m/d ln V was 1 or more, another meta-GGA found no magnetic order in half, and typically differed by a factor of two in the rest."}, "notes": ["r²SCAN can give V, Cr or Mn moments that are too large, or that the real metal lacks, and may then make it far too soft. In one test, on ten metals in which a third or more of the atoms were of those elements and had at least 1 μB, three bulk moduli were 24 to 43% below the measured ones, and the rest within 18%.", "The remaining notes are on the crystal's structure and ground state.", "r²SCAN can give a metal moments that are too large, or that the real one lacks, and can choose the wrong order.", "r²SCAN's large moments on Mn made several metals' volumes over 5% too large in our tests."], "structure": {"cell": {"a": 2.786, "c": 3.578}, "sites": [["Mn", "1a", 0, 0, 0], ["Al", "1d", 0.5, 0.5, 0.5]], "relaxed_in": "r²SCAN", "starting_structure": "a calculated one from the Materials Project"}, "values": {"log_moment_slope_with_log_volume": 1.03, "hydrostatic_bulk_modulus_GPa": 95.3}, "ground_state": {"method": "r²SCAN", "program": "dft", "energy_above_hull_meV_per_atom": 0, "magnetic_order": "antiferromagnetic"}, "notes_on_the_results": {"notes": ["With 2% less and more volume (steps of 0.02 in ln V), and the shape and atoms relaxed, in the same magnetic order, the pressure changes by +1.98 and −1.84 GPa, which is a bulk modulus of 95.3 GPa. Each 1% of volume changes a by 0.25% and c by 0.51%.", "The integral of the spin density's size, which is 1.73 μB per atom, changes by −2.12% when squeezed and by +2.01% when stretched, so d ln m/d ln V is 1.03."]}, "run_times": {"this_property": ["r²SCAN relaxation in a fixed cell, 7 runs (4 atoms, 3,888 k-points, spin-polarised, 1 step): 6 to 11 s each on 16 vCPUs (AMD EPYC), summing to 50 s."]}}